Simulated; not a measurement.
{"formula": "Au6Ga2Ge", "space_group": "C2/m", "property": "relaxed structure and formation energy", "method": {"name": "r²SCAN", "program": "dft", "known_error": "On alloys and other crystals with few anions or none in our tests, it missed measured formation enthalpies by 0.05 eV per atom and volumes by 1.5% on average. Its competing phases and elements may have used any of our builds. Put on one zero, their energies agreed within 0.13 meV per atom in nine of ten, but about one magnetic run in fifty ended in another state."}, "notes": ["DFT took every step of the relaxation. No distortion of lower symmetry was looked for, except any that an order of spins or orbitals brings, so the crystal may be unstable against one.", "The values with spin–orbit coupling rest on a further run, with no atom moved. All the others leave it out.", "The hull is built from a list of measured and predicted phases of these elements, in the same method. Most of those were relaxed by a learned potential and then loosely by DFT, which in a few left the potential's cell as it was.", "In our tests the cohesive energies of 22 transition metals missed by 0.4 eV per atom on average, and a compound carries its elements' errors in proportion.", "The states at the Fermi level are averaged over about 0.1 eV.", "A label such as Au1 counts that element's sites, in the structure's order.", "The formation energy is relative to fcc Au, α-Ga and diamond Ge.", "Our list of phases has no other structure of this formula, so none was compared."], "caution": "Some of these results are doubtful; see the notes after them.", "values": {"formation_energy_eV_per_atom": -0.013, "energy_above_hull_meV_per_atom": 90, "cohesive_energy_eV_per_atom": 3.36, "band_gap_eV": 0.0, "states_at_fermi_level_per_eV_per_atom": 0.3, "unenhanced_sommerfeld_coefficient_mJ_per_K2_per_mol_of_atoms": 0.72, "density_g_per_cm3": 14.09, "volume_Å3_per_atom": 18.25, "magnetic_order": "none", "formation_energy_with_spin_orbit_eV_per_atom": -0.013, "band_gap_with_spin_orbit_eV": 0.0, "states_at_fermi_level_with_spin_orbit_per_eV_per_atom": 0.32, "dimensions_of_bonding": 3, "is_polar": false, "nearest_neighbours_Å": {"Au–Ga": 2.59, "Au–Ge": 2.72}, "neighbours": {"Au1": "2 Ga at 2.67 and 2.80 Å, 8 Au at 2.85 to 3.04 Å and 1 Ge at 2.93 Å", "Au2": "3 Ga (2 at 2.59 and 1 at 2.70 Å), 1 Ge at 2.80 Å and 5 Au at 2.85 to 3.21 Å", "Au3": "2 Ge at 2.72 Å, 2 Ga at 2.85 Å and 6 Au at 2.88 to 3.21 Å", "Ga": "7 Au at 2.59 to 2.85 Å and 1 Ge at 2.80 Å", "Ge": "8 Au (4 at 2.72, 2 at 2.80 and 2 at 2.93 Å) and 2 Ga at 2.80 Å"}, "shortest_distances_of_other_pairs_Å": {"Ga–Ga": 3.49}, "lowest_mixture_of_other_formulas": [{"formula": "Au3Ga2", "space_group": "Pnma", "share_of_atoms": 0.556, "formation_energy_eV_per_atom": -0.187, "structure_is_from": "Alexandria"}, {"formula": "Au", "share_of_atoms": 0.333}, {"formula": "Ge", "share_of_atoms": 0.111}], "energy_above_that_mixture_meV_per_atom": 90, "lower_form_from_a_second_start": {"space_group": "C2/m", "cell": {"a": 11.425, "b": 5.08, "c": 7.37, "beta": 130.4}, "sites": [["Au", "4i", 0.098, 0, 0.7593], ["Au", "4i", 0.325, 0, 0.3593], ["Au", "4i", 0.4346, 0, 0.1089], ["Ga", "4i", 0.2539, 0, 0.6214], ["Ge", "2a", 0, 0, 0]]}}, "structure": {"cell": {"a": 12.096, "b": 4.56, "c": 7.621, "beta": 128.59}, "sites": [["Au", "4i", 0.1704, 0, 0.8471], ["Au", "4i", 0.2942, 0, 0.3376], ["Au", "4i", 0.4843, 0, 0.1772], ["Ga", "4i", 0.1258, 0, 0.4566], ["Ge", "2a", 0, 0, 0]], "relaxed_in": "r²SCAN", "before_relaxation": {"source": "a calculated one from the Alexandria database", "space_group": "C2/m", "cell": {"a": 11.832, "b": 4.755, "c": 7.645, "beta": 127.92}, "sites": [["Au", "4i", 0.1702, 0, 0.8504], ["Au", "4i", 0.3046, 0, 0.3405], ["Au", "4i", 0.4848, 0, 0.176], ["Ga", "4i", 0.1364, 0, 0.4674], ["Ge", "2a", 0, 0, 0]]}}, "notes_on_the_results": {"notes": ["Started from a learned potential's guess instead, DFT relaxes the crystal into another form, with space group C2/m and 18.10 Å³ per atom, which is 14 meV per atom lower, and which the energy above the hull doesn't count.", "Neighbours in that form: Au1 has 2 Ga at 2.56 and 3.07 Å, 1 Ge at 2.64 Å and 6 Au at 2.83 to 3.00 Å. Au2 has 3 Ga (1 at 2.53 and 2 at 2.73 Å), 5 Au at 2.82 to 3.09 Å and 1 Ge at 2.84 Å. Au3 has 2 Ga at 2.73 and 2.75 Å, 6 Au at 2.81 to 2.99 Å and 2 Ge at 2.90 Å. Ga has 7 Au at 2.53 to 3.07 Å and 2 Ga at 3.07 Å. Ge has 8 Au (2 at 2.64, 2 at 2.84 and 4 at 2.90 Å) [distorted hexagonal bipyramid]. The shortest Ga–Ge distance is 3.46 Å.", "The other values and the later notes are of the crystal, and not of that form.", "No lower state came from starting with parallel spins."]}, "run_times": {"relaxation_and_ground_state": ["The learned potential PET-MAD, first guess at the structure, which DFT may not use (9 atoms): 12 s on 4 vCPUs (Intel Xeon).", "r²SCAN single point, 4 runs (9 atoms): from 13 s to 14 s (both of those: 60 k-points, spin-polarised) on 4 vCPUs (Intel Xeon), summing to 53 s.", "r²SCAN single point, 6 runs (9 atoms): from 6 s (200 k-points, spin-polarised, light settings) to 16 s (560 k-points) on 16 vCPUs (AMD EPYC), summing to 59 s.", "r²SCAN relaxation, 5 runs (9 atoms): from 15 s (288 k-points, 6 steps) to 43 s (240 k-points, 17 steps) on 16 vCPUs (AMD EPYC), summing to 1.9 min.", "r²SCAN single point with band energies (9 atoms, 288 k-points, bands at 362 k-points): 14 s on 16 vCPUs (AMD EPYC).", "r²SCAN single point with density of states (9 atoms, 135 k-points, 1,080-point k-mesh for the density of states): 13 s on 16 vCPUs (AMD EPYC).", "r²SCAN+SOC single point with density of states (9 atoms, 135 k-points, 1,080-point k-mesh for the density of states): 31 s on 16 vCPUs (AMD EPYC).", "Together these used 66 vCPU-minutes."]}}